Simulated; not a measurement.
{"film": "amorphous In–Ga oxide (In:Ga = 2:1)", "defect": "none", "method": "Plane-wave PAW DFT in VASP 6.6.1, with the potentials In_d, Ga_d_GW, Zn, O and H, at 450 eV, in a periodic amorphous cell of about 72 metal atoms, made self-consistent at the one k-point (¼, ¼, ¼). Each run begins with a rough one in PBEsol, which in a charged cell gives a BRMIX warning, as it starts from neutral atoms. Every run is a single point at a structure that r²SCAN relaxed in our DFT code, in a cell that a learned potential had quenched. The O K edge is the absorption of X-rays by one O's 1s electron, in the dipole approximation, as the mean of three polarisations. The cell is made self-consistent, without spin, with a whole 1s electron or half of one taken from that O and from the cell, in the meta-GGA r²SCAN or LAK. With that density held, the empty levels are found at four special k-points. A line's energy is its level, plus the cost in total energy of the whole hole in the same functional, plus one constant for each method, which puts crystalline ZnO's highest peak at 537.6 eV, the median of seven published spectra, which span 1.1 eV. Lines are Gaussians, 1 eV wide at half height, and there are no vibrations or excitations of a second electron. Everything is for 528 to 548 eV. The edge is where the cross-section first reaches 0.25 Mb, the mean energy is weighted by it, and a peak is a maximum that stands out by 3% of the highest. An initial-state shift is the depth of r²SCAN's 1s level with no hole, less the mean in the perfect cell. The O were drawn at random. In, Ga and Zn count as bonded to O within 2.65, 2.35 and 2.5 Å, and to H within 2.45, 2.2 and 2.25, and H to O within 1.3.", "film's_making": "The film is modelled by 8 cubic, periodic and stoichiometric cells of 180 atoms, with no surface and no hydrogen of their own. A learned potential cooled each from a melt, at 10 K/ps from 1,900 to 700 K, at no pressure. r²SCAN relaxed the cells to zero pressure, though a cube keeps a shear stress of about 1 GPa, and aged them: it put a vacancy (neutral, and +2) or a proton at each O, or a hydride beside each metal atom, relaxed, undid that and relaxed again, and kept any form that was over 0.04 eV lower with no O–O or metal–metal bond. A wider search can still find lower ones. A sputtered or ALD film isn't made so, and its structure may differ.", "known_errors": "At three sites in r²SCAN with a whole hole, a 3×3×3 mesh in place of the four k-points changed the cross-section by 1% on average, and moved the edge and peaks by at most 0.1 eV, though a faint peak can come or go. No larger cell was tried, and no second code has repeated a spectrum.", "lab_check": "Six measured peaks of crystalline β-Ga₂O₃, In₂O₃ and Mg(OH)₂ were compared with our nearest ones. On the scale that we had fixed beforehand, from the highest peaks of ZnO and MgO, r²SCAN's with a whole hole were 1.0 eV off on average, or 30% of the peaks' spacing, which misses our bar of 15%. That matched different peaks of MgO, so after seeing the spectra we set the scale here on ZnO alone. On it the miss is 0.5 eV (15%) with a whole hole in either functional, which is no fresh test. Half a hole does as well on the oxides, but gives no separate first peak in the hydroxide. The heights weren't checked, and we found no measured spectrum of a film like these or of a defect.", "series": "O K edges: perfect cells of amorphous In–Ga oxide (In:Ga = 2:1)", "cell": {"name": "cell 6", "atoms": "In48 Ga24 O108", "side_Å": 13.28, "film's_density_g/cm³": 6.44}, "atoms": [{"O": "atom 159", "neighbours_(and_how_many_O_each_metal_has)": "In at 2.05 Å (5 O), In at 2.13 Å (6 O), In at 2.17 Å (6 O)", "initial-state_shift_in_r²SCAN_eV": -0.14, "cross-section_in_Mb_at_every_0.5_eV_from_528_eV": {"r²SCAN, whole hole": "0.00 0.00 0.00 0.00 0.01 0.05 0.13 0.30 0.51 0.78 1.00 1.01 0.86 0.66 0.55 0.57 0.58 0.60 0.68 0.77 0.85 0.87 0.85 0.72 0.54 0.43 0.37 0.32 0.28 0.26 0.25 0.25 0.27 0.29 0.30 0.30 0.30 0.30 0.33 0.36 0.38"}, "peaks_in_eV_(and_Mb)": {"r²SCAN, whole hole": "533.2 (1.03), 538.5 (0.87)", "r²SCAN, half a hole": "533.6 (1.08), 538.9 (1.14)", "LAK, whole hole": "533.2 (0.98), 538.4 (0.85)"}, "edge_eV": {"r²SCAN, whole hole": 531.38, "r²SCAN, half a hole": 531.24, "LAK, whole hole": 531.37}, "mean_energy_eV": {"r²SCAN, whole hole": 538.04, "r²SCAN, half a hole": 538.19, "LAK, whole hole": 538.04}}, {"O": "atom 86", "neighbours_(and_how_many_O_each_metal_has)": "Ga at 1.85 Å (4 O), In at 2.14 Å (5 O), In at 2.32 Å (6 O), In at 2.33 Å (6 O)", "initial-state_shift_in_r²SCAN_eV": 0.14, "cross-section_in_Mb_at_every_0.5_eV_from_528_eV": {"r²SCAN, whole hole": "0.00 0.00 0.00 0.00 0.00 0.01 0.03 0.10 0.25 0.53 0.94 1.11 0.94 0.79 0.79 0.77 0.71 0.68 0.67 0.62 0.62 0.74 0.79 0.69 0.56 0.50 0.50 0.49 0.47 0.42 0.37 0.34 0.35 0.35 0.34 0.33 0.34 0.33 0.34 0.36 0.36"}, "peaks_in_eV_(and_Mb)": {"r²SCAN, whole hole": "533.4 (1.11), 538.9 (0.80)", "r²SCAN, half a hole": "533.4 (0.96), 536.5 (0.93), 538.8 (0.95)", "LAK, whole hole": "533.4 (1.05), 538.8 (0.77)"}, "edge_eV": {"r²SCAN, whole hole": 532.01, "r²SCAN, half a hole": 531.9, "LAK, whole hole": 531.98}, "mean_energy_eV": {"r²SCAN, whole hole": 538.5, "r²SCAN, half a hole": 538.72, "LAK, whole hole": 538.46}}, {"O": "atom 104", "neighbours_(and_how_many_O_each_metal_has)": "Ga at 1.89 Å (5 O), Ga at 1.98 Å (5 O), In at 2.12 Å (5 O)", "initial-state_shift_in_r²SCAN_eV": -0.16, "cross-section_in_Mb_at_every_0.5_eV_from_528_eV": {"r²SCAN, whole hole": "0.00 0.00 0.00 0.00 0.00 0.01 0.04 0.09 0.18 0.31 0.56 0.95 1.30 1.12 0.71 0.56 0.58 0.65 0.71 0.81 0.95 0.96 0.85 0.75 0.70 0.64 0.53 0.40 0.36 0.40 0.37 0.34 0.36 0.36 0.34 0.33 0.33 0.33 0.35 0.36 0.33"}, "peaks_in_eV_(and_Mb)": {"r²SCAN, whole hole": "534.1 (1.31), 538.3 (0.98)", "r²SCAN, half a hole": "534.2 (1.16), 538.4 (1.05)", "LAK, whole hole": "534.0 (1.30), 538.1 (0.91), 547.3 (0.36)"}, "edge_eV": {"r²SCAN, whole hole": 532.31, "r²SCAN, half a hole": 532.39, "LAK, whole hole": 532.29}, "mean_energy_eV": {"r²SCAN, whole hole": 538.63, "r²SCAN, half a hole": 538.98, "LAK, whole hole": 538.63}}, {"O": "atom 96", "neighbours_(and_how_many_O_each_metal_has)": "In at 2.05 Å (4 O), Ga at 2.16 Å (5 O), In at 2.19 Å (5 O), In at 2.53 Å (6 O)", "initial-state_shift_in_r²SCAN_eV": 0.25, "cross-section_in_Mb_at_every_0.5_eV_from_528_eV": {"r²SCAN, whole hole": "0.00 0.00 0.00 0.00 0.02 0.11 0.24 0.37 0.54 0.76 1.00 1.03 0.92 0.73 0.54 0.55 0.64 0.74 0.75 0.65 0.59 0.57 0.53 0.49 0.53 0.58 0.57 0.47 0.36 0.31 0.30 0.30 0.30 0.31 0.32 0.35 0.37 0.36 0.37 0.39 0.37"}, "peaks_in_eV_(and_Mb)": {"r²SCAN, whole hole": "533.3 (1.05), 536.8 (0.77), 540.7 (0.59)", "r²SCAN, half a hole": "533.3 (1.16), 536.5 (0.92), 540.5 (0.79), 547.0 (0.42)", "LAK, whole hole": "533.2 (1.01), 536.8 (0.75), 540.8 (0.57)"}, "edge_eV": {"r²SCAN, whole hole": 531.06, "r²SCAN, half a hole": 531.1, "LAK, whole hole": 530.93}, "mean_energy_eV": {"r²SCAN, whole hole": 538.13, "r²SCAN, half a hole": 538.2, "LAK, whole hole": 538.12}}, {"O": "atom 172", "neighbours_(and_how_many_O_each_metal_has)": "Ga at 1.84 Å (4 O), In at 2.14 Å (5 O), In at 2.15 Å (6 O)", "initial-state_shift_in_r²SCAN_eV": -0.14, "cross-section_in_Mb_at_every_0.5_eV_from_528_eV": {"r²SCAN, whole hole": "0.00 0.00 0.00 0.00 0.00 0.02 0.06 0.16 0.37 0.69 0.95 1.01 0.88 0.80 0.75 0.63 0.59 0.63 0.65 0.61 0.60 0.58 0.58 0.60 0.66 0.69 0.69 0.65 0.54 0.40 0.31 0.31 0.35 0.37 0.34 0.31 0.31 0.33 0.36 0.34 0.35"}, "peaks_in_eV_(and_Mb)": {"r²SCAN, whole hole": "533.4 (1.02), 536.8 (0.65), 540.9 (0.69), 544.4 (0.37)", "r²SCAN, half a hole": "533.2 (1.00), 534.8 (0.90), 541.0 (0.92), 543.9 (0.45)", "LAK, whole hole": "533.4 (1.01), 536.9 (0.63), 540.9 (0.66), 544.4 (0.36)"}, "edge_eV": {"r²SCAN, whole hole": 531.77, "r²SCAN, half a hole": 531.7, "LAK, whole hole": 531.72}, "mean_energy_eV": {"r²SCAN, whole hole": 538.5, "r²SCAN, half a hole": 538.76, "LAK, whole hole": 538.46}}, {"O": "atom 130", "neighbours_(and_how_many_O_each_metal_has)": "In at 2.07 Å (5 O), In at 2.07 Å (5 O), In at 2.09 Å (6 O)", "initial-state_shift_in_r²SCAN_eV": -0.44, "cross-section_in_Mb_at_every_0.5_eV_from_528_eV": {"r²SCAN, whole hole": "0.00 0.00 0.00 0.00 0.01 0.04 0.11 0.25 0.49 0.77 0.99 0.96 0.74 0.58 0.49 0.49 0.57 0.67 0.74 0.75 0.82 0.86 0.76 0.61 0.50 0.46 0.44 0.39 0.37 0.36 0.37 0.39 0.40 0.35 0.30 0.30 0.35 0.40 0.41 0.39 0.37"}, "peaks_in_eV_(and_Mb)": {"r²SCAN, whole hole": "533.2 (1.01), 538.4 (0.87), 543.8 (0.40), 546.8 (0.41)", "r²SCAN, half a hole": "533.2 (1.04), 538.1 (0.97), 543.4 (0.50), 546.6 (0.45)", "LAK, whole hole": "533.2 (0.97), 538.4 (0.82), 543.8 (0.40), 546.7 (0.40)"}, "edge_eV": {"r²SCAN, whole hole": 531.49, "r²SCAN, half a hole": 531.38, "LAK, whole hole": 531.46}, "mean_energy_eV": {"r²SCAN, whole hole": 538.46, "r²SCAN, half a hole": 538.62, "LAK, whole hole": 538.45}}, {"O": "atom 129", "neighbours_(and_how_many_O_each_metal_has)": "In at 2.09 Å (5 O), In at 2.11 Å (6 O), In at 2.28 Å (6 O), In at 2.46 Å (6 O)", "initial-state_shift_in_r²SCAN_eV": -0.41, "cross-section_in_Mb_at_every_0.5_eV_from_528_eV": {"r²SCAN, whole hole": "0.00 0.00 0.00 0.00 0.02 0.05 0.13 0.26 0.49 0.84 1.17 1.08 0.70 0.53 0.56 0.57 0.58 0.62 0.62 0.61 0.64 0.66 0.62 0.59 0.64 0.68 0.60 0.49 0.41 0.35 0.31 0.29 0.32 0.37 0.40 0.41 0.45 0.46 0.40 0.33 0.31"}, "peaks_in_eV_(and_Mb)": {"r²SCAN, whole hole": "533.1 (1.20), 538.4 (0.66), 540.4 (0.68), 546.3 (0.46)", "r²SCAN, half a hole": "533.2 (1.26), 538.2 (0.77), 540.3 (0.89), 546.0 (0.54)", "LAK, whole hole": "533.1 (1.16), 538.6 (0.61), 540.5 (0.67), 546.2 (0.45)"}, "edge_eV": {"r²SCAN, whole hole": 531.47, "r²SCAN, half a hole": 531.37, "LAK, whole hole": 531.43}, "mean_energy_eV": {"r²SCAN, whole hole": 538.47, "r²SCAN, half a hole": 538.57, "LAK, whole hole": 538.45}}, {"O": "atom 77", "neighbours_(and_how_many_O_each_metal_has)": "Ga at 1.85 Å (4 O), In at 2.08 Å (4 O), In at 2.16 Å (6 O)", "initial-state_shift_in_r²SCAN_eV": 0.07, "cross-section_in_Mb_at_every_0.5_eV_from_528_eV": {"r²SCAN, whole hole": "0.00 0.00 0.00 0.00 0.00 0.01 0.04 0.12 0.26 0.41 0.55 0.73 0.91 0.98 0.92 0.84 0.89 0.95 0.91 0.82 0.84 0.85 0.78 0.69 0.60 0.46 0.36 0.33 0.31 0.28 0.26 0.23 0.19 0.19 0.21 0.22 0.23 0.26 0.32 0.37 0.41"}, "peaks_in_eV_(and_Mb)": {"r²SCAN, whole hole": "534.5 (0.98), 536.6 (0.95), 538.3 (0.86)", "r²SCAN, half a hole": "536.4 (1.05), 538.4 (1.13)", "LAK, whole hole": "534.7 (1.00), 536.6 (0.92)"}, "edge_eV": {"r²SCAN, whole hole": 531.97, "r²SCAN, half a hole": 531.84, "LAK, whole hole": 531.99}, "mean_energy_eV": {"r²SCAN, whole hole": 538.15, "r²SCAN, half a hole": 538.46, "LAK, whole hole": 538.13}}], "mean_spectrum_of_those_atoms": {"cross-section_in_Mb_at_every_0.5_eV_from_528_eV": {"r²SCAN, whole hole": "0.00 0.00 0.00 0.00 0.01 0.04 0.10 0.21 0.38 0.63 0.89 0.98 0.91 0.77 0.66 0.62 0.64 0.69 0.72 0.71 0.74 0.76 0.72 0.64 0.59 0.56 0.51 0.44 0.39 0.35 0.32 0.31 0.32 0.32 0.32 0.32 0.33 0.35 0.36 0.36 0.36", "r²SCAN, half a hole": "0.00 0.00 0.00 0.01 0.02 0.06 0.13 0.24 0.39 0.62 0.87 0.97 0.91 0.83 0.75 0.73 0.77 0.82 0.81 0.82 0.88 0.91 0.89 0.84 0.81 0.76 0.67 0.58 0.50 0.43 0.39 0.38 0.38 0.38 0.37 0.37 0.38 0.40 0.40 0.39 0.39", "LAK, whole hole": "0.00 0.00 0.00 0.00 0.01 0.05 0.11 0.21 0.39 0.63 0.87 0.96 0.89 0.78 0.67 0.61 0.61 0.67 0.70 0.68 0.70 0.72 0.68 0.61 0.56 0.53 0.50 0.44 0.38 0.35 0.32 0.31 0.31 0.32 0.31 0.31 0.33 0.34 0.35 0.36 0.35"}, "peaks_in_eV_(and_Mb)": {"r²SCAN, whole hole": "533.4 (0.99), 538.4 (0.76)", "r²SCAN, half a hole": "533.4 (0.97), 538.5 (0.91)", "LAK, whole hole": "533.4 (0.96), 538.4 (0.72)"}, "edge_eV": {"r²SCAN, whole hole": 531.64, "r²SCAN, half a hole": 531.54, "LAK, whole hole": 531.62}, "mean_energy_eV": {"r²SCAN, whole hole": 538.36, "r²SCAN, half a hole": 538.57, "LAK, whole hole": 538.35}}, "run_times": ["r²SCAN ground state, with core levels and field gradients, in VASP (180 atoms): 545 s on 16 vCPUs (Intel Xeon).", "r²SCAN single point with a core hole, and its absorption at that density, in VASP, 8 runs (180 atoms): 1,560 to 4,149 s each on 16 vCPUs (AMD EPYC, Intel Xeon).", "r²SCAN single point with half a core hole, and its absorption at that density, in VASP, 8 runs (180 atoms): 1,610 to 4,124 s each on 16 vCPUs (AMD EPYC, Intel Xeon).", "LAK single point with a core hole, and its absorption at that density, in VASP, 8 runs (180 atoms): 1,669 to 4,339 s each on 16 vCPUs (AMD EPYC, Intel Xeon).", "LAK ground state, with core levels and field gradients, in VASP (180 atoms): 870 s on 16 vCPUs (AMD EPYC)."]}